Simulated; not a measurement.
{"formula": "C10H14CdN4O4", "space_group": "P-1", "property": "lattice thermal conductivity", "of": {"temperature_K": 600}, "method": {"name": "the phonons' Boltzmann equation with three-phonon, four-phonon and isotope scattering, and wave-like tunnelling between branches, on forces from r²SCAN+rVV10", "program": "The DFT code, phono3py 4.13 and FourPhonon 1.3, with our own scripts for the force constants", "known_error": "In our tests near 300 K, some in PBEsol, crystals that were too anharmonic for this method or had imaginary modes came out at 0.3 to 4 times the measured value."}, "notes": ["An element's sites are numbered in the order in which the structure lists them.", "Wavevectors q are in the reciprocal axes of the conventional cell.", "The remaining notes are on the crystal's structure and ground state.", "The gap in r²SCAN+rVV10 is typically 20 to 30% too narrow, by our tests."], "caution": "Some of these results are doubtful; see the notes after them.", "values": {"conductivity_W_per_m_K": null}, "structure": {"cell": {"a": 5.13, "b": 7.584, "c": 8.948, "alpha": 67.68, "beta": 89.49, "gamma": 73.84}, "sites": [["Cd", "1a", 0, 0, 0], ["C", "2i", -0.0058, 0.6474, 0.6953], ["C", "2i", 0.0896, 0.7784, 0.7394], ["C", "2i", 0.2041, 0.3964, 0.2026], ["C", "2i", 0.4417, 0.7821, 0.3828], ["C", "2i", 0.4262, 0.1933, 0.7724], ["O", "2i", 0.1981, 0.1615, 0.7783], ["O", "2i", 0.4507, 0.7899, 0.1129], ["N", "2i", 0.041, 0.1883, 0.1397], ["N", "2i", 0.2195, 0.2948, 0.1069], ["H", "2i", 0.058, 0.5924, 0.6022], ["H", "2i", 0.2404, 0.8531, 0.6898], ["H", "2i", 0.2346, 0.7749, 0.3703], ["H", "2i", 0.328, 0.4944, 0.19], ["H", "2i", 0.3488, 0.2807, 0.0192], ["H", "2i", 0.4406, 0.9055, 0.4175], ["H", "2i", 0.4333, 0.354, 0.5199]], "relaxed_in": "r²SCAN+rVV10", "starting_structure": "a measured one from the Crystallography Open Database"}, "ground_state": {"method": "r²SCAN+rVV10", "program": "dft", "energy_above_hull_meV_per_atom": 172, "magnetic_order": "none"}, "notes_on_the_results": {"notes": ["The conductivity isn't settled, since at 600 K the calculated widths of its phonons are on average 57.0% of their frequencies, counting none as over 100%, and we trust this perturbation theory only up to 8%. Without four-phonon scattering, whose calculated rates are unsure once they are so high, the mean width would be 9.7%. The fitted force constants give no imaginary phonon.", "The mesh of phonons is too coarse for it. Much of the heat would pass by tunnelling between modes, which this method overestimates in a crystal of weakly bound layers, chains or molecules. The solution itself came to 3.97 W/(m K), as a mean over directions. That and the figures below may be far off, and count as no values. In our tests, crystals that were too anharmonic mostly came out at 0.4 to 0.9 times their measured conductivities, but CuI at 4 times. The force constants were fitted to the forces in 142 randomly displaced supercells, with Born charges found by perturbation theory with r²SCAN.", "By direction, the solution came to 4.43 W/(m K) along a, 4.91 along b and 4.01 along c, and its principal values are 2.18, 4.19 and 5.54. The lowest lies 38° from the normal to a and c. The lowest isn't settled, since much of it is tunnelling between modes, which this method overestimates across weakly bound layers or chains. The middle principal value, 4.19, may be too high, since 99% of it is tunnelling between modes, which this method overestimates across weakly bound chains or molecules.", "The heat capacity is 2.78 MJ/(m³ K). In displacements as large as classical thermal motion's, the cubic forces are 17% of the harmonic ones. The strongest bonds set that figure, which says little of a loosely held atom. Over all the modes, most of which carry little heat, the phonons' widths are on average 57.0% of their frequencies, and would be 9.7% without four-phonon scattering. Four-phonon collisions make 65% of the scattering of those that carry the heat.", "Half of the heat is carried by phonons below 27 cm⁻¹, and nine tenths below 82, in a spectrum that reaches 3268 and whose widest gap runs from 1609 to 3031. Half is carried by free paths of over 1.2 nm, in modes that hold 0.22% of the heat capacity. Half is carried by phonons that are faster than 2.2 km/s, and half by those that live longer than 0.71 ps. These medians follow whichever modes still carry the heat, so more scattering can raise them.", "By frequency, in steps of 50 cm⁻¹ from zero, the shares of the heat are 84, 7, 3, 0, 0 and 0%, with 5% above 300. By branch, counted from the lowest at each wavevector, the first 6 carry 21, 33, 32, 2, 1 and 1%, and the other 93 together 10%.", "These are the 8 modes with the largest shares of the heat on this mesh of 175 wavevectors, each with its number of equivalent wavevectors, its frequency, speed and lifetime, and their joint share: branch 3 at q = (0, 0, 1/5), ×2, 26 cm⁻¹, 3.0 km/s, 2.9 ps, 14.6%; branch 2 at q = (0, 0, 1/5), ×2, 19 cm⁻¹, 2.4 km/s, 2.2 ps, 7.5%; branch 3 at q = (0, 1/5, 1/5), ×2, 31 cm⁻¹, 3.2 km/s, 0.97 ps, 6.7%; branch 2 at q = (1/7, 0, 0), ×2, 22 cm⁻¹, 2.4 km/s, 1.6 ps, 6.5%; branch 1 at q = (0, 0, 1/5), ×2, 7 cm⁻¹, 1.4 km/s, 2.8 ps, 3.3%; branch 1 at q = (0, 1/5, 0), ×2, 10 cm⁻¹, 2.1 km/s, 0.88 ps, 2.5%; branch 2 at q = (1/7, 0, 1/5), ×2, 24 cm⁻¹, 1.9 km/s, 1.2 ps, 2.3%; branch 3 at q = (0, 1/5, 0), ×2, 30 cm⁻¹, 3.3 km/s, 0.28 ps, 2.1%. The modes nearest Γ also stand for the longer waves that the mesh misses, so their shares, and those of the lowest frequencies, depend on the mesh. The four-phonon rates are sampled at random, so the lifetime and share of a mode that is scattered mostly that way can be far off.", "It would be 5% higher without four-phonon scattering, the same with one isotope of each element, and the same by relaxation times. Tunnelling between modes gives 99% of it, or 3.9 W/(m K), which is left out of the shares of the heat above. In grains of 100 nm, whose walls scatter every phonon, it is 3.96 W/(m K), or 100% as much. That includes 3.9 W/(m K) of tunnelling, which was calculated again with the walls' scattering added to the modes' widths. Of the heat in those grains, tunnelling aside, half is carried below 27 cm⁻¹ and nine tenths below 85, and the lowest three branches carry 86%. Tunnelling isn't calculated again for the mean values without four-phonon scattering and with one isotope of each element, but is held at 3.9 W/(m K).", "By the fitted force constants, the lowest optical mode at Γ is 59 cm⁻¹, with 53% of its kinetic energy on C (14% on C1 and 11% on C2), 27% on O (20% on O1) and 13% on N; and the lowest mode of the waves that double the cell, at q = (0, 0, 1/2), is 13 cm⁻¹, with 35% of its kinetic energy on Cd, 29% on C, 18% on O and 15% on N. Under 40 cm⁻¹ the fit can be off by tens of cm⁻¹, and can hide a weak instability. A mode can be low because its atoms are heavy, so these shares needn't show which atom is held most loosely.", "At 600 K its phonons are strongly damped. Heat then also shifts their frequencies, which is left out, and can change the value by a third or more. The widths and the four-phonon share may be too high, and the conductivity too low, since the crystal has stiff bonds, with phonons up to 3268 cm⁻¹, and where such bonds swing, as in a molecular ion, this method can overstate four-phonon scattering. Hydrogen's zero-point motion is large, and its effect on the force constants is left out. In our test, r²SCAN gave LiH 1.5 times its measured conductivity, and NaH 3 times a pressed pellet's.", "In its harmonic spectrum, by frozen waves, a mode at Γ or on the zone's boundary is too soft, beside the calculation's noise, to be sure of its frequency or that it's real.", "The remaining notes are on the crystal's structure and ground state.", "Its volume ends 8% smaller than in the measured structure from which it began. The calculation leaves out thermal and zero-point expansion."]}, "run_times": {"this_property": ["Drawing of randomly displaced supercells: 7 s on 4 vCPUs (AMD EPYC).", "r²SCAN+rVV10 single point, 146 runs: from 5 s (99 atoms, 3 k-points) to 31 s (165 atoms, 6 k-points) on 16 vCPUs, summing to 32 min.", "r²SCAN DFPT permittivity and Born charges with their ground state (33 atoms, 36 k-points, further k-points of its own for the field's response): 13 s on 16 vCPUs (Intel Xeon).", "phono3py and FourPhonon, phonon Boltzmann transport with three-phonon scattering and randomly sampled four-phonon processes, after a fit of force constants to given forces (33 atoms, 175 three-phonon q-points): 27 min on 32 vCPUs (AMD EPYC).", "Together these used 23 vCPU-hours."]}}